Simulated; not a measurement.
{"formula": "TeOF2", "space_group": "Pca2_1", "property": "orbital make-up of the electronic states", "method": {"name": "r²SCAN+rVV10, with Löwdin's projections of the states", "program": "our DFT code", "known_error": "In our tests on 61 crystals, our DFT code and VASP agreed within 0.05 eV on a centre and 1 point on a share nine times in ten, but another choice of orbitals often changes a share by 10 to 60% of itself, and typically moves a centre by 0.1 eV, or by 0.3 for an early metal's d and 0.7 for a metal's p."}, "notes": ["Our DFT code projects the states on free atoms' orbitals, made orthogonal by Löwdin's method, and our own script averages over energy, so counts and shares are approximate.", "A shell's centre is the mean energy of the middle 80% of its filled states, over all its element's atoms, and its marks are the means around their 10% and 90% points. Its count includes its share of the bonds, so a formally empty shell has one too.", "What a shell has below the lowest energy that is counted, as in the 2s bands of N, O and F, is left out, so its count can be short.", "Energies are from the valence-band top, and states are counted down to −12 eV, or −17 for Te 5s. A shell may have gaps between its marks, so its centre is a mean and needn't be a level. Weight in a distant band can pull a mark far out, and the centre too.", "The shares of the highest filled and the lowest empty state are means over any states that are degenerate with them. Those within 0.3 eV can differ, since a flatter band nearby can outweigh that state.", "The rest of the states lies in shells that aren't named, such as most elements' outer s, or in no orbital, as between the atoms.", "These states are calculated without spin–orbit coupling, which would split Te 5p.", "The remaining notes are on the crystal's structure and ground state.", "The gap of a halide in r²SCAN+rVV10 is typically 25 to 35% too narrow, by our tests."], "caution": "The crystal's structure or ground state is in some doubt; see the notes after the results.", "structure": {"cell": {"a": 5.819, "b": 7.751, "c": 5.6}, "sites": [["Te", "4a", 0.0346, 0.1827, 0], ["O", "4a", 0.2264, 0.0908, 0.3183], ["F", "4a", 0.1, 0.727, 0.2075], ["F", "4a", 0.1692, 0.399, 0.0423]], "relaxed_in": "r²SCAN+rVV10", "starting_structure": "a guess, made by putting other elements into another crystal's structure, and relaxing or resizing it with learned potentials"}, "values": {"filled_shells": {"Te 5s": {"electrons_per_atom": 1.5, "centre_eV": -7.74, "lower_mark_eV": -10.8, "upper_mark_eV": -0.5}, "Te 5p": {"electrons_per_atom": 1.7, "centre_eV": -4.45, "lower_mark_eV": -6.2, "upper_mark_eV": -0.7}, "O 2p": {"electrons_per_atom": 5.0, "centre_eV": -2.49, "lower_mark_eV": -6.5, "upper_mark_eV": -0.6}, "F 2p": {"electrons_per_atom": 5.6, "centre_eV": -3.55, "lower_mark_eV": -5.9, "upper_mark_eV": -2.0}}, "shares_within_0.3_eV_of_the_valence_band_top_percent": {"O 2p": 38, "F 2p": 24, "Te 5s": 18, "Te 5p": 17, "the rest": 3}, "shares_within_0.3_eV_of_the_conduction_band_bottom_percent": {"Te 5p": 73, "F 2p": 9, "O 2p": 3, "the rest": 16}, "shares_of_the_highest_filled_state_percent": {"O 2p": 36, "F 2p": 22, "Te 5p": 19, "Te 5s": 19, "the rest": 3}, "shares_of_the_lowest_empty_state_percent": {"Te 5p": 74, "F 2p": 8, "O 2p": 2, "the rest": 16}}, "ground_state": {"method": "r²SCAN+rVV10", "program": "our DFT code", "energy_above_hull_meV_per_atom": 69, "magnetic_order": "none"}, "notes_on_the_results": {"notes": ["The remaining notes are on the crystal's structure and ground state.", "The crystal lies 69 meV per atom above another structure of this formula, a measured one (COD 1521091) in space group P2_1."]}, "run_times": {"this_property": ["Our DFT code, r²SCAN+rVV10 single point with density of states (16 atoms, 100 k-points, 700-point k-mesh for the density of states): 55 s on 16 vCPUs (Intel Xeon)."]}}